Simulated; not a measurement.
{"formula": "CoS2", "space_group": "Pa-3", "property": "the elastic constants, and the bulk, shear and Young's moduli", "method": {"name": "small strains, starting from the crystal as relaxed in revPBE", "program": "our DFT code", "run_in": "revPBE", "as_run": ["Our DFT code strained the relaxed crystal, in revPBE."], "in_general": "The cell is strained slightly along each independent direction, its atoms are relaxed, and the elastic constants are read from the stresses, in the ground state's own method and magnetic order. The moduli are Hill's means for a dense polycrystal at 0 K. They say how a perfect crystal gives at first, and nothing of when it yields or breaks. Our DFT code, VASP or ABINIT gives the forces and stresses, and our own scripts fit the constants to them. Outside our DFT code they also relax the atoms, and they correct VASP's stress for its cutoff.", "caveats": ["The ground state's runs didn't search the filling of the open d or f shell, so a state of lower energy, perhaps with a gap, may have been missed."]}, "notes": ["Our DFT code strained the relaxed crystal, in revPBE."], "values": {"bulk_modulus_in_GPa": 112, "shear_modulus_in_GPa": 67, "Young's_modulus_in_GPa": 168}, "structure": {"cell": {"a": 5.548}, "sites": [["Co", "4a", 0, 0, 0], ["S", "8c", 0.3884, 0.3884, 0.3884]], "relaxed_in": "revPBE", "starting_structure": "a measured one from the Crystallography Open Database"}, "notes_on_the_results": {"notes": ["Elastic constants in GPa (atoms relaxed under strains of about 2%): C₁₁ = 197, C₁₂ = 69.4, C₄₄ = 69.2.", "A polycrystal, by Hill's mean: bulk modulus 112 GPa, shear modulus 67.1 GPa, Young's modulus 168 GPa, Poisson's ratio 0.25."]}, "run_times": {"this_calculation": ["Our DFT code, revPBE relaxation in a fixed cell for the elastic constants, 3 runs (12 atoms, 12×12×12 k-mesh, spin-polarised): from 60 s (3 steps) to 4.2 min (4 steps) on 16 vCPUs (AMD EPYC), summing to 7.7 min."]}}